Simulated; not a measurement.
{"formula": "Ba2Pd4In3Sn", "space_group": "P-4m2", "property": "surface energy and work function", "of": {"face": "(1 0 1)", "terminations": ["Ba, with PdSn at 1.05 Å beneath it as cut", "Ba, with PdIn at 1.05 Å beneath it as cut"]}, "method": {"name": "r²SCAN on a slab", "program": "dft", "known_error": "In our r²SCAN tests, work functions were 0.2 eV too low on average and up to 0.7 (37 faces of 16 crystals), and five elements' mean surface energies within 21% of measurement; compounds' are untested."}, "notes": ["The surface stress is rough: in our test on one face of a metal, it went from 0.8 to 1.9 N/m with the mesh and the thickness.", "The cut parts a slightly buckled plane of atoms, and a face that ends in the whole plane can have very different values.", "The cut breaks 12.5 Ba–In (3.65 to 3.67 Å), 10.7 Ba–Pd (3.50 to 3.71 Å), 5.3 Ba–Sn (3.67 Å), 5.3 Pd–In (2.72 to 2.75 Å) and 1.8 Pd–Sn (2.75 Å) bonds per nm², for the two new faces together.", "The slab's two sides differ, so its energy and stress are their means, and any pair of numbers is in the order of the terminations.", "The slab is bare and stoichiometric. A learned potential (PET-OMat) chose its cut and starting positions, from which r²SCAN relaxed it, with its middle held. A reconstruction may have been missed, and no other thickness was tried.", "The values leave out spin–orbit coupling."], "structure": {"cell": {"a": 4.826, "c": 10.595}, "sites": [["Ba", "2g", 0, 0.5, 0.239], ["Pd", "1a", 0, 0, 0], ["Pd", "1b", 0.5, 0.5, 0], ["Pd", "2g", 0, 0.5, 0.6235], ["In", "1c", 0.5, 0.5, 0.5], ["In", "2g", 0, 0.5, 0.8822], ["Sn", "1d", 0, 0, 0.5]], "relaxed_in": "r²SCAN", "starting_structure": "a calculated one from the Alexandria database", "slab": {"atoms": 30, "thickness_A": 13.2, "surface_cell": {"a": 4.83, "b": 11.64, "gamma": 90.0}}}, "values": {"mean_surface_energy_J_per_m2": 0.85, "work_function_eV": [2.73, 2.63], "mean_tensile_surface_stress_averaged_over_directions_N_per_m": 0.8, "outer_atoms_move_out_from_slab_middle_A": [{"Ba": -0.23}, {"Ba": -0.24}]}, "ground_state": {"method": "r²SCAN", "program": "dft", "energy_above_hull_meV_per_atom": 23, "magnetic_order": "none"}, "notes_on_the_results": {"notes": ["Another cut of this face gives 0.84 J/m², as the mean of its two sides."]}, "run_times": {"this_property": ["The learned potential PET-OMat, first guess at the structure, which DFT may not use (10 atoms): 11 s on 4 vCPUs (AMD EPYC).", "The learned potential PET-OMat, screening and relaxations of candidate slabs, 3 runs (at most 112 atoms): from 48 s (1 face) to 7.0 min (13 faces) on 16 vCPUs (AMD EPYC), summing to 8.9 min.", "r²SCAN relaxation in a fixed cell, 5 runs (cell with vacuum): from 22 s (20 atoms, 36 k-points, 4 steps) to 1.9 min (30 atoms, 32 k-points, 5 steps) on 16 vCPUs, summing to 5.9 min.", "r²SCAN single point, 8 runs: from 19 s (20 atoms, 64 k-points, cell with vacuum) to 1.7 min (30 atoms, 60 k-points, cell with vacuum) on 16 vCPUs, summing to 8.5 min.", "r²SCAN single point (10 atoms, 144 k-points, cell with vacuum): 2.0 min on 4 vCPUs (Intel Xeon).", "Together these used 6.4 vCPU-hours.", "These runs were for 5 cuts of its faces together."]}}